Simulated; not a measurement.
{"formula": "Y3Fe5O12", "space_group": "Ia-3d", "property": "band gap and magnetic moments under pressure", "method": {"name": "r²SCAN+U (U = 2.5 eV on Fe), from cells of slightly less and more volume with the shape and atoms relaxed, at 0 K", "program": "dft", "known_error": "In our tests of r²SCAN on nine mostly stiff crystals without moments, the gap's dE/d ln V was on average 1.0 eV from the measured one and its dE/dP 7 meV per GPa, though a soft crystal's error per GPa can be many times that, and those tests say nothing of a magnet's slopes."}, "notes": ["The remaining notes are on the crystal's structure and ground state.", "In our tests on oxides, the gap in r²SCAN with a U missed measured ones by 0.5 eV on average, and was about as often too wide as too narrow.", "r²SCAN+U can choose the wrong magnetic order, or give one to a crystal that really has none."], "structure": {"cell": {"a": 12.394}, "sites": [["Y", "24c", 0.125, 0, 0.25], ["Fe", "16a", 0, 0, 0], ["Fe", "24d", 0.375, 0, 0.25], ["O", "96h", 0.0268, 0.0568, 0.6507]], "relaxed_in": "r²SCAN+U (U = 2.5 eV on Fe)", "starting_structure": "a measured one from the Crystallography Open Database"}, "values": {"gap_slope_with_pressure_meV_per_GPa": -7.0, "gap_slope_with_log_volume_eV": 1.15, "least_direct_gap_slope_with_log_volume_eV": 1.88, "log_moment_slope_with_log_volume": 0.1, "hydrostatic_bulk_modulus_GPa": 165}, "measured": ["Measured: bulk modulus 163.97 GPa (garnet, cubic, 293 K, adiabatic, from single-crystal elastic constants, ultrasonic pulse).", "Measured: bulk modulus 163.1 GPa (garnet, single crystal, 298 K, from single-crystal stiffnesses)."], "ground_state": {"method": "r²SCAN+U", "program": "dft", "energy_above_hull_meV_per_atom": 0, "band_gap_eV": 2.24, "magnetic_order": "ferrimagnetic"}, "notes_on_the_results": {"notes": ["With 2% less and more volume (steps of 0.02 in ln V), and the shape and atoms relaxed, in the same magnetic order, the pressure changes by +3.45 and −3.15 GPa, which is a bulk modulus of 165 GPa.", "The r²SCAN+U gap changes by −25 meV when squeezed and by +21 meV when stretched, so dE/d ln V is 1.15 eV and dE/dP is −7.0 meV per GPa.", "The least direct gap changes by −40 meV when squeezed and by +35 meV when stretched, so its dE/d ln V is 1.88 eV and its dE/dP is −11.4 meV per GPa.", "The integral of the spin density's size, which is 1.12 μB per atom, changes by −0.20% when squeezed and by +0.19% when stretched, so d ln m/d ln V is 0.10. The net moment doesn't change.", "The remaining notes are on the crystal's structure and ground state.", "The crystal's relaxation began in space group R-3 with 80 atoms in the primitive cell, and ended within 0.03 Å of the higher symmetry of space group Ia-3d."]}, "run_times": {"this_property": ["r²SCAN+U relaxation in a fixed cell, 3 runs (80 atoms, 4×4×4 k-mesh, spin-polarised): from 61 s (1 step) to 2.6 min (4 steps) on 16 vCPUs (Intel Xeon), summing to 6.1 min.", "r²SCAN+U single point with band energies, 6 runs (80 atoms, 4×4×4 k-mesh, bands at 16 k-points, spin-polarised): 79 s to 1.8 min each on 16 vCPUs (Intel Xeon), summing to 8.8 min.", "Together these used 4.0 vCPU-hours."]}}